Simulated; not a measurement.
{"formula": "Ba2NbOS3", "space_group": "Immm", "property": "orbital make-up of the electronic states", "method": {"name": "r²SCAN, with Löwdin's projections of the states", "program": "our DFT code", "known_error": "In our tests on 61 crystals, our DFT code and VASP agreed within 0.05 eV on a centre and 1 point on a share nine times in ten, but another choice of orbitals often changes a share by 10 to 60% of itself, and typically moves a centre by 0.1 eV, or by 0.3 for an early metal's d and 0.7 for a metal's p."}, "notes": ["Our DFT code projects the states on free atoms' orbitals, made orthogonal by Löwdin's method, and our own script averages over energy, so counts and shares are approximate.", "A shell's centre is the mean energy of the middle 80% of its filled states, over all its element's atoms, and its marks are the means around their 10% and 90% points. Its count includes its share of the bonds, so a formally empty shell has one too.", "What a shell has below the lowest energy that is counted, as in the 2s bands of N, O and F, is left out, so its count can be short.", "Energies are from the Fermi level, and states are counted down to −12 eV, or −17 for Ba 5p. A shell may have gaps between its marks, so its centre is a mean and needn't be a level. Weight in a distant band can pull a mark far out, and the centre too.", "Densities of states are of both spins, and are converged to about 5%, except beside narrow peaks and in dips. Those at the Fermi level are averaged over about 0.1 eV, so beside a steep edge they take in its tail.", "The rest of the states lies in shells that aren't named, such as most elements' outer s, or in no orbital, as between the atoms. Most metals' empty p shells aren't projected on, so their neighbours' counts and shares take in part of that weight.", "The empty d shell of Ba is projected on for the shares, and not for the counts.", "The d shell of Ba is wide enough to take in part of the neighbours' states, so its weight at the Fermi level can be too high.", "These states are calculated without spin–orbit coupling, which would split Ba 5p."], "caution": "The crystal's structure or ground state is in some doubt; see the notes after the results.", "structure": {"cell": {"a": 4.045, "b": 4.954, "c": 16.284}, "sites": [["Ba", "4i", 0, 0, 0.3537], ["Nb", "2a", 0, 0, 0], ["O", "2b", 0, 0.5, 0.5], ["S", "2d", 0.5, 0, 0.5], ["S", "4i", 0, 0, 0.1588]], "relaxed_in": "r²SCAN", "starting_structure": "a calculated one from the Alexandria database"}, "values": {"filled_shells": {"Ba 5p": {"electrons_per_atom": 6.0, "centre_eV": -13.2, "lower_mark_eV": -14.1, "upper_mark_eV": -11.9}, "Nb 4d": {"electrons_per_atom": 3.2, "centre_eV": -3.82, "lower_mark_eV": -6.2, "upper_mark_eV": -0.2}, "O 2p": {"electrons_per_atom": 4.9, "centre_eV": -4.75, "lower_mark_eV": -6.5, "upper_mark_eV": -2.7}, "S 3p": {"electrons_per_atom": 5.0, "centre_eV": -3.03, "lower_mark_eV": -4.8, "upper_mark_eV": -2.0}}, "states_at_the_fermi_level_per_eV_per_atom": 0.2, "mean_states_per_eV_per_atom_in_ranges_from_the_fermi_level": {"−1.5 to 0 eV": 0.095, "−0.3 to 0 eV": 0.34, "0 to 0.3 eV": 0.12, "0 to 1.5 eV": 0.3}, "shares_at_the_fermi_level_percent": {"Nb 4d": 71, "S 3p": 20, "Ba 5d": 4, "O 2p": 1, "the rest": 4}, "states_at_the_fermi_level_per_eV_per_atom_of_its_element": {"Ba 5d": 0.027, "Nb 4d": 1.0, "O 2p": 0.018, "S 3p": 0.096}}, "ground_state": {"method": "r²SCAN", "program": "our DFT code", "energy_above_hull_meV_per_atom": 56, "magnetic_order": "antiferromagnetic"}, "notes_on_the_results": {"notes": ["Within 1.5 eV of the Fermi level the density of states, per eV and atom and averaged over about 0.1 eV, is highest (0.51) at +1.25 eV. Unaveraged, it is under 0.002, as in a gap or a very light band, from about −1.53 to −0.63 eV.", "The remaining notes are on the crystal's structure and ground state.", "Only some starts reach its moments, and DFT often gives such a metal moments that the real one lacks, so this one's may not be real."]}, "run_times": {"this_property": ["Our DFT code, r²SCAN single point with density of states, 2 runs (14 atoms, 324 k-points, 2,023-point k-mesh for the density of states, spin-polarised): 3.1 to 4.5 min each on 16 vCPUs.", "Of these, the runs added for the analysis of the shells (methods run: r²SCAN) used 50 vCPU-minutes.", "Of these, the runs added for the analysis of the Fermi level (methods run: r²SCAN) used 73 vCPU-minutes.", "A calculation may also rest on runs that weren't added for it."]}}